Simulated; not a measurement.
{"formula": "CaIr2Al3", "space_group": "Cmcm", "property": "Bader charges", "method": {"name": "r²SCAN, with Bader's analysis of the density", "program": "our DFT code", "known_error": "In our tests on over 100 crystals, our DFT code's and VASP's mean charges of an element differed by 0.01 e in the median, and by about 0.3 e at most, in perchlorates, where our DFT code's match a calculation with all the electrons."}, "notes": ["Sites are numbered by element in the order of the structure's list, and are given only where an element's atoms differ by 0.05 e or more.", "A Bader charge is not an oxidation state: in a salt it's usually smaller, and in an alloy it also counts how the atoms share the space.", "Our own script averages the atoms' charges, and gives any maximum of the density on a bond between two like atoms of a non-metal or metalloid to those atoms.", "Electrons between the atoms, as in an electride, count as an atom's unless the density has a maximum there.", "The values leave out spin–orbit coupling."], "values": {"mean_charges_e": {"Ca": 1.4, "Ir": -3.27, "Al": 1.71}, "charges_of_unlike_sites_e": {"Al1": 1.86, "Al2": 1.64}, "mean_basin_volumes_Å3": {"Ca": 14.6, "Ir": 33.5, "Al": 9.0}}, "structure": {"cell": {"a": 9.761, "b": 7.963, "c": 5.595}, "sites": [["Ca", "4c", 0, 0.1444, 0.25], ["Ir", "8e", 0.2897, 0, 0], ["Al", "4c", 0, 0.5396, 0.25], ["Al", "8g", 0.1925, 0.7731, 0.25]], "relaxed_in": "r²SCAN", "starting_structure": "a calculated one from the Alexandria database"}, "ground_state": {"method": "r²SCAN", "program": "our DFT code", "energy_above_hull_meV_per_atom": 50, "magnetic_order": "none"}, "run_times": {"this_property": ["Our DFT code, r²SCAN single point with Bader charges (12 atoms, 420 k-points): 16 s on 16 vCPUs (AMD EPYC)."]}}